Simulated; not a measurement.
{"formula": "LiMg2InSe4", "space_group": "Pmn2_1", "property": "point defect", "of": {"defect": "Cu on Mg's site"}, "method": {"name": "r²SCAN+rVV10 supercell at one k-point, searched from several starting structures in PBEsol, corrected for its size, and set against HSE06's band edges", "program": "VASP 6.6.1, with our DFT code for the band edges and the permittivity, and pydefect 0.10.1 for the correction", "known_error": "Twenty-four acceptors' levels were 0.26 eV from measured ones on average, and mostly too deep; formation energies were 0.5 eV off for Schottky and Frenkel pairs, nearly all in halides, and a like calculation of neutral oxygen vacancies was 0.8 eV off."}, "notes": ["Charges from +3 to −3 were calculated, in a supercell of 48 atoms whose images lie 9.9 Å apart. There, at one mean-value k-point, away from Γ, VASP relaxed 25 defect structures with PBEsol, and then, with r²SCAN+rVV10, the best at each charge that the defect held. A relaxation stops, often at its first step in the second functional, once it is predicted to gain under 4 meV more in the first or 8 meV in the second, and that gain is counted. One that runs out of steps may have up to 50 meV left. The size correction (after Kumagai and Oba) uses a static permittivity of 7.0 to 7.6 by axis.", "Each charge's spin was chosen at a k-point that splits degenerate levels, and in PBEsol unless another came close there, so a higher one may be the true one. Only the nearest neighbours are listed, so longer bonds may be left out.", "The remaining notes are on the crystal's structure and ground state.", "The gap in r²SCAN+rVV10 is typically 20 to 30% too narrow, by our tests."], "caution": "Some of these results are doubtful; see the notes after them.", "structure": {"cell": {"a": 8.431, "b": 7.248, "c": 6.813}, "sites": [["Li", "2a", 0, 0.1624, 0], ["Mg", "4b", 0.2486, 0.3324, 0.4988], ["In", "2a", 0, 0.8309, 0.4977], ["Se", "2a", 0, 0.1668, 0.6269], ["Se", "2a", 0, 0.8313, 0.1171], ["Se", "4b", 0.246, 0.3326, 0.1211]], "relaxed_in": "r²SCAN+rVV10", "starting_structure": "a calculated one from the Alexandria database"}, "values": {"stable_charges": null, "transition_levels": null, "formation_energy_with_fermi_level_at_valence_band_top_eV": null, "formation_energy_with_fermi_level_in_mid_gap_eV": null}, "ground_state": {"method": "r²SCAN+rVV10", "program": "our DFT code", "energy_above_hull_meV_per_atom": 13, "magnetic_order": "none"}, "notes_on_the_results": {"notes": ["The band edges are HSE06's, by our DFT code, 3.1 eV apart. Aligned by the mean electrostatic potential, HSE06's valence-band top lies 0.32 eV below r²SCAN+rVV10's, and its conduction-band bottom 0.15 eV above r²SCAN+rVV10's, whose gap is 2.64 eV with the supercell's settings. Unless it is said below, a deep level stays put while those edges move, so its depth changes by that edge's shift.", "The defect's levels aren't settled, since at a charge of −3 the whole cell rearranged. Started from the same rearrangement, the perfect supercell gains nothing that matters in PBEsol, so the rearrangement is the defect's own, and reaches too far for this cell.", "The study goes on without counting those runs of the defect, so none of the numbers below is settled. That leaves no calculated state at a charge of −3, though one there may be stable. It may lie far lower, so any formation energy below may be far too high, and any charge beyond those that were calculated is a guess. As the Fermi level rises through the gap, the defect's charge goes from +1 to 0, then −1. (+1/0) lies 0.38 eV above the valence-band top and 2.73 eV below the conduction-band bottom. (0/−1) lies 1.39 eV above the valence-band top and 1.72 eV below the conduction-band bottom.", "At a charge of −1, it has 4 Se at 2.44 Å, where Mg had 4 Se at 2.57 Å. At a charge of 0, with one unpaired electron and 50% of the atoms' spin on one Cu, it has 4 Se at 2.43 Å, where Mg had 4 Se at 2.57 Å. At a charge of +1, with two unpaired electrons and 34% of the atoms' spin on one Cu, it has 4 Se at 2.39 to 2.42 Å, where Mg had 4 Se at 2.57 Å.", "Formation energy, not settled: 0.61 eV with the Fermi level in mid-gap (0.40 eV at the valence-band top and −0.94 eV at the conduction-band bottom), under the conditions of growth that favour the defect most, with chemical potentials, counted from the elements at 0 K, of −0.16 eV for Cu and −2.72 eV for Mg, in equilibrium with solid MgSe from the Materials Project and solid CuSe from our own calculations. Where the energy is below zero, the defect would form until it had moved the Fermi level. These energies put the crystal 13 meV per atom above its competing phases of other formulas, which is within the functional's error, so it is taken as level with them, which narrows the chemical potentials' range or fixes them.", "At a charge of 0 the defect can capture an electron from the conduction-band bottom, which frees 1.72 eV. Its luminescence isn't settled, since its levels aren't, so these numbers are only for information. The atoms then move, by 2.4 amu^½ Å in mass-weighted distance, and give 0.25 eV to phonons, so the emission peaks at 1.47 eV. Of that relaxation, 0.12 eV is the correction for the cell's size, mostly for the ions' polarisation beyond it. The motion and its forces are only those within the cell. By the forces that set off that motion, the phonons' mean energy is 28 meV, and so the Huang–Rhys factor is 8.9. That makes the band 0.20 eV wide at half its height in the cold, and 0.28 eV at 300 K. The two states' parabolas cross 2.1 eV up, which is the classical barrier to capture without light. Any error in HSE06's gap passes into these energies.", "At a charge of +3 and −3 at least one starting structure didn't settle, or rearranged the whole cell, and is left out. Where Cu has a partly filled d or f shell, its levels are less sure, since r²SCAN misplaces such a shell.", "These further numbers aren't settled. A state at a charge of −3 isn't counted, since the whole cell rearranged. If it is counted, then by r²SCAN+rVV10's own states, at +3, +2, +1, 0, −1 and −3, the uncounted state at a charge of −3 misses being stable by 0.74 eV."]}, "run_times": {"this_property": ["Our DFT code, r²SCAN single point, 2 runs (16 atoms): 16 s (24 k-points) and 33 s (96 k-points) on 4 vCPUs (Intel Xeon).", "Our DFT code, r²SCAN single point with band energies (16 atoms, 24 k-points, bands at 54 k-points): 28 s on 16 vCPUs (Intel Xeon).", "Our DFT code, r²SCAN single point with band energies, 2 runs (16 atoms, bands at 4 k-points): 20 s (24 k-points) and 26 s (54 k-points) on 4 vCPUs (Intel Xeon).", "Our DFT code, HSE06 single point with band energies (16 atoms, 36 k-points, bands at 2 k-points): 3.5 min on 16 vCPUs (Intel Xeon).", "Our DFT code, r²SCAN DFPT Γ-point phonons, permittivity and Born charges with their ground state (16 atoms, 36 k-points, further k-points of its own for the field's response): 2.1 min on 16 vCPUs (Intel Xeon).", "pydefect, finite-size charge corrections, 30 runs: 2 to 3 s each on 4 vCPUs, summing to 75 s.", "Its runs, timed or not, include those on the perfect crystal, and any on an element, but not those behind its hull of competing phases."]}}